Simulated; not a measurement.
{"formula": "K2Te", "space_group": "Fm-3m", "property": "point defect", "of": {"defect": "N on Te's site"}, "method": {"name": "r²SCAN+rVV10 supercell at one k-point, searched from several starting structures in PBEsol, corrected for its size, and set against HSE06's band edges", "program": "VASP 6.6.1, with our DFT code for the band edges and the permittivity, and pydefect 0.10.1 for the correction", "known_error": "Twenty-four acceptors' levels were 0.26 eV from measured ones on average, and mostly too deep; formation energies were 0.5 eV off for Schottky and Frenkel pairs, nearly all in halides, and a like calculation of neutral oxygen vacancies was 0.8 eV off."}, "notes": ["Charges from +3 to −1 were calculated, in a supercell of 48 atoms whose images lie 14.1 Å apart. There, at one mean-value k-point, away from Γ, VASP relaxed 19 defect structures with PBEsol, and then, with r²SCAN+rVV10, the best at each charge that the defect held. A relaxation stops, often at its first step in the second functional, once it is predicted to gain under 4 meV more in the first or 8 meV in the second, and that gain is counted. One that runs out of steps may have up to 50 meV left. The size correction (after Kumagai and Oba) uses a static permittivity of 5.4.", "N₂ is taken as no richer than at 1000 K and 1 bar, and all else is at 0 K.", "The remaining notes are on the crystal's structure and ground state.", "The gap in r²SCAN+rVV10 is typically 20 to 30% too narrow, by our tests.", "With spin–orbit coupling a gap in r²SCAN+rVV10 is usually too narrow, so it needn't be nearer the real one than the gap without."], "caution": "Some of these results are doubtful; see the notes after them.", "values": {"host_band_gap_eV": 2.99, "stable_charges": [2, 0, -1], "transition_levels": [{"charges": "+2/0", "above_valence_band_eV": 0.81, "below_conduction_band_eV": 2.19}, {"charges": "0/-1", "above_valence_band_eV": 2.81, "below_conduction_band_eV": 0.18}], "formation_energy_with_fermi_level_at_valence_band_top_eV": {"+2": 1.49, "+1": 2.43, "0": 3.11, "-1": 5.92}, "formation_energy_with_fermi_level_in_mid_gap_eV": 3.11, "growth_for_these_energies": {"favours_the_defect": "most", "chemical_potentials_from_elements_at_0_K_eV": {"N": -1.03, "Te": -3.62}, "in_equilibrium_with": ["elemental K", "N₂ gas at 1000 K and 1 bar"]}, "unpaired_electrons": {"+2": 1, "0": 1, "-1": 0}, "capture_of_a_carrier": {"charge_before": -1, "captures": "hole", "zero_phonon_line_eV": 2.81, "relaxation_energy_eV": 0.39, "mean_phonon_energy_meV": 16, "huang_rhys_factor": 24.6, "classical_barrier_to_nonradiative_capture_eV": 3.75, "emission_peak_if_radiative_eV": 2.42, "emission_width_at_300_K_eV": 0.34}}, "structure": {"cell": {"a": 8.12}, "sites": [["K", "8c", 0.25, 0.25, 0.25], ["Te", "4a", 0, 0, 0]], "relaxed_in": "r²SCAN+rVV10", "starting_structure": "a measured one from the Crystallography Open Database"}, "ground_state": {"method": "r²SCAN+rVV10", "program": "our DFT code", "energy_above_hull_meV_per_atom": 0, "magnetic_order": "none"}, "notes_on_the_results": {"notes": ["Aligned by the mean electrostatic potential, HSE06's valence-band top lies 0.28 eV below r²SCAN+rVV10's, and its conduction-band bottom 0.20 eV above r²SCAN+rVV10's, whose gap is 2.52 eV with the supercell's settings. These values leave out spin–orbit coupling, which narrows the ground state's gap by 0.21 eV. Unless it is said below, a deep level stays put while those edges move, so its depth changes by that edge's shift.", "The level (+2/0) takes more than one electron at once (negative U), and there the charge +1 lies 0.12 eV higher.", "At a charge of −1, it has 8 K at 3.06 to 3.12 Å, where Te had 8 K at 3.52 Å. At a charge of 0, with one unpaired electron and 99% of the atoms' spin on one N, it has 8 K at 3.21 to 3.26 Å, where Te had 8 K at 3.52 Å. At a charge of +2, with one unpaired electron and 83% of the atoms' spin on one N, it has 1 Te at 2.03 Å and 2 K at 2.75 Å, where Te had 8 K at 3.52 Å (of which 6 K are now 5.42 to 7.06 Å away), and lies 4.6 Å off the site.", "At a charge of −1 the defect can capture a hole from the valence-band top, which frees 2.81 eV. The atoms then move, by 3.0 amu^½ Å in mass-weighted distance, and give 0.39 eV to phonons, so the emission peaks at 2.42 eV. Of that relaxation, 0.20 eV is the correction for the cell's size, mostly for the ions' polarisation beyond it. The motion and its forces are only those within the cell. By the forces that set off that motion, the phonons' mean energy is 16 meV, and so the Huang–Rhys factor is 25. That makes the band 0.19 eV wide at half its height in the cold, and 0.34 eV at 300 K. The two states' parabolas cross 3.7 eV up, which is the classical barrier to capture without light. Any error in HSE06's gap passes into these energies. Stiff modes rule the phonons' mean energy, so the Huang–Rhys factor is a lower bound. The hole is taken from its band's edge, though by this method it first traps itself in this crystal, by 0.30 eV, which would lower the zero-phonon line by as much. In our tests in GaN, this method's emission peaks were 0.15 to 0.9 eV too low.", "With the Fermi level at the valence-band top, the formation energy is 2.67 eV at a charge of +3. By these runs that charge is never stable, and in a larger cell the defect may not keep it.", "The level (0/−1) lies inside r²SCAN's own conduction band, and would leave the gap if it moved with that edge to HSE06's. At a charge of +2 it has moved so far that it is really an interstitial beside a vacancy. Only the nearest neighbours are listed, so longer bonds may be left out. HSE06 often makes so wide a gap too narrow, by a few tenths of an eV or, in the widest, by over 2 eV, so levels may lie further from one edge or both than is given, and one just inside the true gap may be missed. The edges' error also passes into the formation energies of charged states, and of those with a shallow or localised carrier.", "Another form of this crystal is 1 meV per atom lower, so this one may be unstable to a distortion that this supercell can't hold."]}, "run_times": {"this_property": ["Our DFT code, r²SCAN single point, 2 runs (3 atoms): 4 s (4×4×4 k-mesh) and 4 s (7×7×7 k-mesh) on 4 vCPUs (AMD EPYC).", "Our DFT code, r²SCAN single point with band energies, 2 runs (3 atoms, 4×4×4 k-mesh): 3 s (bands at 12 k-points) and 4 s (bands at 33 k-points) on 4 vCPUs (AMD EPYC).", "Our DFT code, HSE06 single point with band energies (3 atoms, 4×4×4 k-mesh, bands at 1 k-point): 10 s on 16 vCPUs (AMD EPYC).", "Our DFT code, r²SCAN single point with band energies (3 atoms, 5×5×5 k-mesh, bands at 4 k-points): 5 s on 4 vCPUs (AMD EPYC).", "Our DFT code, r²SCAN DFPT Γ-point phonons, permittivity and Born charges with their ground state (3 atoms, 5×5×5 k-mesh, further k-points of its own for the field's response): 17 s on 4 vCPUs (AMD EPYC).", "pydefect, finite-size charge corrections, 21 runs: 1 to 3 s each on 4 vCPUs, summing to 43 s.", "Its runs, timed or not, include those on the perfect crystal, and any on an element, but not those behind its hull of competing phases."]}}